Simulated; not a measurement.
{"formula": "AlPO4", "space_group": "I-4", "property": "refractive index and optical absorption", "method": {"name": "r²SCAN by independent particles, moved to HSE06's gap, without excitons, local fields, phonons or spin–orbit coupling", "program": "dft", "known_error": "In our tests on 54 crystals with direct gaps over 1.2 eV, it missed the refractive index measured below the gap by 3% on average, while Abbe numbers were about a quarter too high, and absorption near the edge was often only half the measured."}, "notes": ["The onsets share the error of HSE06's gap. In our tests on 19 crystals other than halides to which it gave over 6 eV, HSE06 missed the measured gap, mostly an edge of absorption, by 0.65 eV on average, and was usually too narrow.", "The remaining notes are on the crystal's structure and ground state.", "A real form can lie above another if it is made at high pressure or temperature. DFT can also misrank two forms, as r²SCAN puts rutile above anatase, and hcp Co above bcc.", "The gap in r²SCAN is typically 20 to 30% too narrow, by our tests."], "caution": "The crystal's structure or ground state is in some doubt; see the notes after the results.", "structure": {"cell": {"a": 5.003, "c": 7.388}, "sites": [["Al", "2a", 0, 0, 0], ["P", "2c", 0, 0.5, 0.25], ["O", "8g", 0.0995, 0.2696, 0.1323]], "relaxed_in": "r²SCAN", "starting_structure": "a calculated one from the Materials Project"}, "values": {"refractive_index_at_long_wavelengths": 1.44, "electronic_permittivity": 2.08, "refractive_index_at_589_nm": 1.45, "birefringence_at_long_wavelengths": 0.005, "birefringence_at_589_nm": 0.005, "abbe_number": 89, "onset_of_direct_absorption_at_1_per_μm_eV": 9.03, "onset_above_band_gap_eV": 1.39, "onset_of_direct_absorption_at_10_per_μm_eV": 9.58, "direct_absorption_at_589_nm_per_μm": 0, "efficiency_of_an_ideal_solar_cell_0.5_μm_thick_by_direct_absorption_percent": 0.0}, "measured": ["Measured on AlPO4 (P3221): electronic permittivity 2.35 (along c, optical value quoted from Weber's handbook).", "Measured on AlPO4 (P3221): electronic permittivity 2.32 (in the basal plane, optical value quoted from Weber's handbook).", "Measured on AlPO4 (berlinite, P3121): refractive index 1.524 (mean of ordinary and extraordinary indices, wavelength not clearly stated).", "Measured on AlPO4 (berlinite, P3121): refractive index 1.524 (at 589 nm)."], "ground_state": {"method": "r²SCAN", "program": "dft", "energy_above_hull_meV_per_atom": 7, "magnetic_order": "none"}, "notes_on_the_results": {"notes": ["Every transition is moved up by 1.15 eV, which makes the least direct gap 7.64 eV, as in HSE06. That is also its band gap.", "The transition across r²SCAN's least direct gap, at Γ, is weak: its Kane energy 2|p|²/m is 0.01 eV, as a mean over polarisations (0.02 across c and 0.00 along c). That is summed over the 2 transitions within about 0.03 eV of the lowest. The first transition at that point whose mean Kane energy is 1 eV or more lies 1.70 eV higher.", "Direct absorption that is under 1 per μm, but can still matter in a thick piece, begins at the least direct gap of 7.64 eV.", "The polarisations' onsets lie close together: their spread, from where one reaches 1 per μm to where all do, is 0.01 eV.", "Up to 15 eV, the mean ε₂, smoothed, has peaks of 2.3 at 11.4 eV, 2.7 at 11.9 eV and 2.4 at 13.5 eV.", "The remaining notes are on the crystal's structure and ground state.", "The crystal lies 7 meV per atom above another structure of this formula, a measured one (COD 9010367) in space group P3_121."]}, "run_times": {"this_property": ["HSE06 single point (6 atoms, 4×4×4 k-mesh): 6 s on 16 vCPUs (AMD EPYC).", "r²SCAN single point with independent-particle optics, 2 runs (6 atoms, 6×6×6 k-mesh): 6 s (1 k-point for the optics, 14 empty bands) and 26 s (22 empty bands) on 4 vCPUs (AMD EPYC).", "Together these used 3.7 vCPU-minutes."]}}